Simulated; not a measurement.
{"formula": "FeGa2Se3S", "space_group": "P1", "property": "electric field gradients and quadrupole couplings", "method": {"name": "r²SCAN", "program": "dft", "known_error": "In our tests on 74 crystals, none a known magnet or with a U, 83 quadrupole couplings lay typically 10% from the measured ones, but small ones can be far off, and in four salts with nearly degenerate d orbitals Fe's Mössbauer splittings were mostly 1.6 to 3 times too large."}, "notes": ["The gradients are for atoms at rest. Vzz is the tensor's principal value of largest size. A coupling is the size of eQVzz/h, for the isotope's tabulated quadrupole moment Q (Stone, IAEA, INDC(NDS)-0833, 2021). A site's number counts its element's sites in the structure's order.", "The gradients are those of the magnetic state, whose order, uneven filling of the orbitals or slight distortion can give a site a gradient or an asymmetry that the structure's symmetry forbids. Where it makes a site's atoms differ, the largest is given. An NQR line leaves out the hyperfine field of that order, which would split it.", "The remaining notes are on the crystal's structure and ground state.", "r²SCAN can choose the wrong magnetic order, or give one to a crystal that really has none."], "caution": "Some of these results are doubtful; see the notes after them.", "structure": {"cell": {"a": 5.538, "b": 5.618, "c": 6.6, "alpha": 64.73, "beta": 65.36, "gamma": 89.3}, "sites": [["Fe", "1a", 0, 0, 0], ["Ga", "1a", 0.2419, 0.757, 0.5115], ["Ga", "1a", 0.4837, 0.5083, 0.0074], ["Se", "1a", 0.0977, 0.1363, 0.2717], ["Se", "1a", 0.6162, 0.61, 0.2717], ["Se", "1a", 0.8612, 0.3838, 0.7437], ["S", "1a", 0.3631, 0.8702, 0.7578]], "relaxed_in": "r²SCAN", "starting_structure": "a calculated one from the Open Quantum Materials Database"}, "values": {"sites": {"Fe": {"Vzz_1e21_V_per_m2": 13.2, "asymmetry": 0.9}, "Ga1": {"Vzz_1e21_V_per_m2": 0.56, "asymmetry": 0.29, "Vzz_axis": "at 89° to its shortest bond (to S)", "isotope": "69Ga", "quadrupole_coupling_size_MHz": 2.31, "highest_NQR_line_MHz": 1.17}, "Ga2": {"Vzz_1e21_V_per_m2": -0.47, "asymmetry": 0.88, "Vzz_axis": "at 44° to its shortest bond (to S)", "isotope": "69Ga", "quadrupole_coupling_size_MHz": 1.96, "highest_NQR_line_MHz": 1.1}, "Se1": {"Vzz_1e21_V_per_m2": -20.3, "asymmetry": 0.65}, "Se2": {"Vzz_1e21_V_per_m2": -21.2, "asymmetry": 0.63}, "Se3": {"Vzz_1e21_V_per_m2": -20.3, "asymmetry": 0.63}, "S": {"Vzz_1e21_V_per_m2": -9.63, "asymmetry": 0.69, "isotope": "33S", "quadrupole_coupling_size_MHz": 16.2, "highest_NQR_line_MHz": 8.69}}}, "ground_state": {"method": "r²SCAN", "program": "dft", "energy_above_hull_meV_per_atom": 20, "magnetic_order": "antiferromagnetic"}, "notes_on_the_results": {"notes": ["By Löwdin's projections, Ga1's p orbital along the axis of Vzz holds 0.58 electrons, and the two across it 0.57 each on average; Ga2's p orbital along the axis of Vzz holds 0.57 electrons, and the two across it 0.57 each on average. These counts move charge from anions to cations, so they compare only between sites with like neighbours, and to about 0.03 electron. In our tests an imbalance of under 0.2 electron followed the gradient poorly.", "Where the asymmetry is near 1, Vzz's sign and axis say little.", "The remaining notes are on the crystal's structure and ground state.", "Without a U, the gap in r²SCAN of a compound with moments on an open d shell can be several times too narrow."]}, "run_times": {"this_property": ["r²SCAN single point with electric field gradients (14 atoms, 140 k-points, spin-polarised): 1.9 min on 16 vCPUs (AMD EPYC).", "r²SCAN single point (14 atoms, 140 k-points, spin-polarised): 1.9 min on 16 vCPUs (AMD EPYC).", "Together these used 62 vCPU-minutes."]}}